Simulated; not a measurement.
{"formula": "C10H24N2NiO6", "space_group": "C2", "property": "electric field gradients and quadrupole couplings", "method": {"name": "r²SCAN+rVV10", "program": "our DFT code", "known_error": "In our tests on 74 crystals, none a known magnet or with a U, 83 quadrupole couplings lay typically 10% from the measured ones, but small ones can be far off, and in four salts with nearly degenerate d orbitals Fe's Mössbauer splittings were mostly 1.6 to 3 times too large."}, "notes": ["The gradients are for atoms at rest. Vzz is the tensor's principal value of largest size. A coupling is the size of eQVzz/h, for the isotope's tabulated quadrupole moment Q (Stone, IAEA, INDC(NDS)-0833, 2021). A site's number counts its element's sites in the structure's order.", "The gradient at Ni is less sure than the known error says. In our repeats of gradients over 0.3 × 10²¹ V/m² that passed our other checks, our DFT code's and VASP's sizes differed by over a quarter at 17 of 48 sites of Ni and 12 of 44 of Ir, against 4% of all others.", "The gradients are those of the magnetic state, whose order, uneven filling of the orbitals or slight distortion can give a site a gradient or an asymmetry that the structure's symmetry forbids. Where it makes a site's atoms differ, the largest is given. An NQR line leaves out the hyperfine field of that order, which would split it.", "Our tests had no ²H, and no ¹⁴N in a molecule. Where water or a CH₃, NH₃ or NH₄ group turns, a measured coupling is an average, and can be far smaller.", "The remaining notes are on the crystal's structure and ground state.", "Without a U, the gap in r²SCAN+rVV10 of a compound with moments on an open d shell can be several times too narrow.", "r²SCAN+rVV10 can choose the wrong magnetic order, or give one to a crystal that really has none."], "caution": "Some of these results are doubtful; see the notes after them.", "values": {"sites": {"N": {"Vzz_1e21_V_per_m2": -6.88, "asymmetry": 0.38, "Vzz_axis": "at 65° to the line to its nearest atom, an H", "isotope": "14N", "quadrupole_coupling_size_MHz": 3.4, "highest_NQR_line_MHz": 2.87}, "H1": {"Vzz_1e21_V_per_m2": 2.83, "asymmetry": 0.03, "isotope": "2H", "quadrupole_coupling_size_MHz": 0.195, "highest_NQR_line_MHz": 0.148}, "H2": {"Vzz_1e21_V_per_m2": 2.72, "asymmetry": 0.05, "isotope": "2H", "quadrupole_coupling_size_MHz": 0.188, "highest_NQR_line_MHz": 0.143}, "H3": {"Vzz_1e21_V_per_m2": 2.79, "asymmetry": 0.03, "isotope": "2H", "quadrupole_coupling_size_MHz": 0.193, "highest_NQR_line_MHz": 0.146}, "H4": {"Vzz_1e21_V_per_m2": 3.14, "asymmetry": 0.16, "isotope": "2H", "quadrupole_coupling_size_MHz": 0.217, "highest_NQR_line_MHz": 0.171}, "H5": {"Vzz_1e21_V_per_m2": 2.82, "asymmetry": 0.03, "isotope": "2H", "quadrupole_coupling_size_MHz": 0.195, "highest_NQR_line_MHz": 0.148}, "H6": {"Vzz_1e21_V_per_m2": 3.52, "asymmetry": 0.1, "isotope": "2H", "quadrupole_coupling_size_MHz": 0.243, "highest_NQR_line_MHz": 0.188}, "H7": {"Vzz_1e21_V_per_m2": 2.72, "asymmetry": 0.01, "isotope": "2H", "quadrupole_coupling_size_MHz": 0.188, "highest_NQR_line_MHz": 0.141}, "H8": {"Vzz_1e21_V_per_m2": 2.81, "asymmetry": 0.02, "isotope": "2H", "quadrupole_coupling_size_MHz": 0.194, "highest_NQR_line_MHz": 0.147}, "H9": {"Vzz_1e21_V_per_m2": 2.79, "asymmetry": 0.03, "isotope": "2H", "quadrupole_coupling_size_MHz": 0.193, "highest_NQR_line_MHz": 0.146}, "H10": {"Vzz_1e21_V_per_m2": 3.33, "asymmetry": 0.15, "isotope": "2H", "quadrupole_coupling_size_MHz": 0.23, "highest_NQR_line_MHz": 0.181}, "H11": {"Vzz_1e21_V_per_m2": 2.63, "asymmetry": 0.06, "isotope": "2H", "quadrupole_coupling_size_MHz": 0.182, "highest_NQR_line_MHz": 0.139}, "H12": {"Vzz_1e21_V_per_m2": 3.16, "asymmetry": 0.12, "isotope": "2H", "quadrupole_coupling_size_MHz": 0.219, "highest_NQR_line_MHz": 0.171}, "Ni": {"Vzz_1e21_V_per_m2": -4.78, "asymmetry": 0.02, "isotope": "61Ni", "quadrupole_coupling_size_MHz": 18.7, "highest_NQR_line_MHz": 9.36}, "C1": {"Vzz_1e21_V_per_m2": 4.02, "asymmetry": 0.42}, "C2": {"Vzz_1e21_V_per_m2": 0.34, "asymmetry": 0.1}, "C3": {"Vzz_1e21_V_per_m2": 2.42, "asymmetry": 0.25}, "C4": {"Vzz_1e21_V_per_m2": -0.83, "asymmetry": 0.72}, "C5": {"Vzz_1e21_V_per_m2": 0.46, "asymmetry": 0.49}, "O1": {"Vzz_1e21_V_per_m2": -12.4, "asymmetry": 0.53, "isotope": "17O", "quadrupole_coupling_size_MHz": 7.66, "highest_NQR_line_MHz": 2.19}, "O2": {"Vzz_1e21_V_per_m2": -10.5, "asymmetry": 0.89, "isotope": "17O", "quadrupole_coupling_size_MHz": 6.5, "highest_NQR_line_MHz": 1.75}, "O3": {"Vzz_1e21_V_per_m2": -13.8, "asymmetry": 0.64, "isotope": "17O", "quadrupole_coupling_size_MHz": 8.52, "highest_NQR_line_MHz": 2.39}}}, "structure": {"cell": {"a": 9.613, "b": 6.346, "c": 12.827, "beta": 110.71}, "sites": [["N", "4c", 0.1583, 0.0007, 0.1587], ["H", "4c", 0.0511, 0.9904, 0.4377], ["H", "4c", 0.036, 0.1303, 0.3159], ["H", "4c", 0.0704, 0.8989, 0.6932], ["H", "4c", 0.0891, 0.3355, 0.901], ["H", "4c", 0.093, 0.3502, 0.6035], ["H", "4c", 0.128, 0.1265, 0.1951], ["H", "4c", 0.1592, 0.6823, 0.3734], ["H", "4c", 0.1687, 0.4378, 0.5039], ["H", "4c", 0.1771, 0.6005, 0.6174], ["H", "4c", 0.2297, 0.2286, -0.0057], ["H", "4c", 0.2407, 0.703, 0.2159], ["H", "4c", 0.2664, 0.0251, 0.1659], ["Ni", "2a", 0, 0.0017, 0], ["C", "4c", -0.0063, 0.6848, 0.8432], ["C", "4c", 0.0379, 0.9716, 0.3501], ["C", "4c", 0.1498, 0.805, 0.218], ["C", "4c", 0.1655, 0.8395, 0.3404], ["C", "4c", 0.1848, 0.4372, 0.5926], ["O", "4c", 0.0135, 0.5136, 0.8016], ["O", "4c", 0.0852, 0.7637, 0.9317], ["O", "4c", 0.125, 0.209, 0.9474]], "relaxed_in": "r²SCAN+rVV10", "starting_structure": "a measured one from the Crystallography Open Database"}, "ground_state": {"method": "r²SCAN+rVV10", "program": "our DFT code", "energy_above_hull_meV_per_atom": 65, "magnetic_order": "ferromagnetic", "kind_of_order_is_decided_in_this_method": false}, "notes_on_the_results": {"notes": ["By Löwdin's projections, N's p orbital along the axis of Vzz holds 1.68 electrons, and the two across it 1.28 each on average. These counts move charge from anions to cations, so they compare only between sites with like neighbours, and to about 0.03 electron. In our tests such counts followed large changes of a gradient, but not always those of about 10%.", "Where the asymmetry is near 1, Vzz's sign and axis say little.", "The remaining notes are on the crystal's structure and ground state.", "Its volume ends 5% smaller than in the measured structure from which it began. The calculation leaves out thermal and zero-point expansion.", "The magnetic order is undecided, since the lowest states are too close to rank with confidence.", "The gap depends on the order: in r²SCAN+rVV10 and on the same k-points, another state, with opposed spins and no net moment, has a gap that is 0.06 eV wider."]}, "run_times": {"this_property": ["Our DFT code, r²SCAN+rVV10 single point with electric field gradients (43 atoms, 120 k-points, spin-polarised): 59 s on 16 vCPUs (AMD EPYC).", "Our DFT code, r²SCAN+rVV10 single point (43 atoms, 120 k-points, spin-polarised): 91 s on 16 vCPUs (AMD EPYC).", "Together these used 40 vCPU-minutes."]}}